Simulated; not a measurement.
{"series": "AlN with 8 X on cation sites and 8 Ge on cation sites, in a cell of 48 formula units, stress-free", "what_changes": "the element X", "about": "These values are gathered from the members' own records, and the series may have further members that aren't given here. A pair of members is compared in the methods that have both. The methods disagree on it if two put it in opposite orders, each by more than any stated margin, and it's otherwise too close to tell if one is within that margin. Signs are counted likewise. A percentage is null where the mean size is within the margin. Agreement between methods doesn't show that they're right.", "quantities": [{"quantity": "the rock salt phase's energy over the wurtzite phase's, in meV per formula unit", "methods_and_checks": ["DFT, from structures that the learned potential PET-MAD proposed. Each semilocal functional has its own relaxations, and any other method is a single point on those of r²SCAN+rVV10. Rock salt's cations are always quasi-random. The nearest checks against measurements follow, for r²SCAN+rVV10. The dopant's share past which rock salt is lower than wurtzite, against where it first appears in films: 33% off on 4 values (mark 25%). This missed our marks. It's 49% against 35 to 40% in AlScN, 37% against 58% in ZnMgO, and 19% against 30% in AlCrN."], "members": [{"member": "Be", "r²SCAN+rVV10": 494.2, "r²SCAN": 531.9, "PBEsol": 401.7, "LDA": 395.1, "HSE06": 493.6}, {"member": "Mg", "r²SCAN+rVV10": 331.5, "r²SCAN": 375.8, "PBEsol": 250.6, "LDA": 235.6, "HSE06": 341.7}, {"member": "Ca", "r²SCAN+rVV10": 427.6, "r²SCAN": 467.3, "PBEsol": 332.4, "LDA": 319.7, "HSE06": 444.3}, {"member": "Sr", "note": "No value, as the wurtzite phase had 1 of its 24 columns turn over."}, {"member": "Zn", "r²SCAN+rVV10": 490.0, "r²SCAN": 535.9, "PBEsol": 408.0, "LDA": 403.9, "HSE06": 501.2}], "agreement": {"margin": 2.0, "all methods": {"on_each_member's_sign": {"agree": 4, "disagree": 0}, "on_each_pair's_order": {"agree": 5, "disagree": 1}}, "r²SCAN against r²SCAN+rVV10": {"on_each_member's_sign": {"agree": 4, "disagree": 0}, "on_each_pair's_order": {"agree": 5, "disagree": 1}, "mean_difference": 41.9, "mean_absolute_difference_as_percent_of_the_mean_size": 9.6, "mean_absolute_difference_in_changes_between_members_as_percent_of_their_mean_size": 5.3}, "PBEsol against r²SCAN+rVV10": {"on_each_member's_sign": {"agree": 4, "disagree": 0}, "on_each_pair's_order": {"agree": 5, "disagree": 1}, "mean_difference": -87.7, "mean_absolute_difference_as_percent_of_the_mean_size": 20.1, "mean_absolute_difference_in_changes_between_members_as_percent_of_their_mean_size": 9.7}, "LDA against r²SCAN+rVV10": {"on_each_member's_sign": {"agree": 4, "disagree": 0}, "on_each_pair's_order": {"agree": 5, "disagree": 1}, "mean_difference": -97.2, "mean_absolute_difference_as_percent_of_the_mean_size": 22.3, "mean_absolute_difference_in_changes_between_members_as_percent_of_their_mean_size": 12.5}, "HSE06 against r²SCAN+rVV10": {"on_each_member's_sign": {"agree": 4, "disagree": 0}, "on_each_pair's_order": {"agree": 5, "disagree": 1}, "mean_difference": 9.38, "mean_absolute_difference_as_percent_of_the_mean_size": 2.2, "mean_absolute_difference_in_changes_between_members_as_percent_of_their_mean_size": 9.6}}}, {"quantity": "the wurtzite phase's gap, in eV", "methods_and_checks": ["DFT, from structures that the learned potential PET-MAD proposed. Each semilocal functional has its own relaxations, and any other method is a single point on those of r²SCAN+rVV10. The gap counts a defect's level. The nearest checks against measurements follow. The HSE06 gap, against AlScN, AlBN, AlYN and ZnMgO films: 12% off on 13 values (mark 10%); the changes are 39% off; 7 of 8 go the right way. This missed our marks."], "members": [{"member": "Be", "r²SCAN+rVV10": 3.45, "r²SCAN": 3.45, "PBEsol": 2.83, "LDA": 3.03, "HSE06": 4.33}, {"member": "Mg", "r²SCAN+rVV10": 2.66, "r²SCAN": 2.65, "PBEsol": 2.09, "LDA": 2.29, "HSE06": 3.54}, {"member": "Ca", "r²SCAN+rVV10": 2.1, "r²SCAN": 2.08, "PBEsol": 1.63, "LDA": 1.8, "HSE06": 2.93}, {"member": "Sr", "note": "No value, as the wurtzite phase had 1 of its 24 columns turn over."}, {"member": "Zn", "r²SCAN+rVV10": 2.27, "r²SCAN": 2.28, "PBEsol": 1.77, "LDA": 1.97, "HSE06": 3.21}], "agreement": {"margin": 0.03, "all methods": {"on_each_member's_sign": {"agree": 4, "disagree": 0}, "on_each_pair's_order": {"agree": 6, "disagree": 0}}, "r²SCAN against r²SCAN+rVV10": {"on_each_member's_sign": {"agree": 4, "disagree": 0}, "on_each_pair's_order": {"agree": 6, "disagree": 0}, "mean_difference": -0.005, "mean_absolute_difference_as_percent_of_the_mean_size": 0.4, "mean_absolute_difference_in_changes_between_members_as_percent_of_their_mean_size": 2.3}, "PBEsol against r²SCAN+rVV10": {"on_each_member's_sign": {"agree": 4, "disagree": 0}, "on_each_pair's_order": {"agree": 6, "disagree": 0}, "mean_difference": -0.54, "mean_absolute_difference_as_percent_of_the_mean_size": 20.6, "mean_absolute_difference_in_changes_between_members_as_percent_of_their_mean_size": 11.7}, "LDA against r²SCAN+rVV10": {"on_each_member's_sign": {"agree": 4, "disagree": 0}, "on_each_pair's_order": {"agree": 6, "disagree": 0}, "mean_difference": -0.348, "mean_absolute_difference_as_percent_of_the_mean_size": 13.3, "mean_absolute_difference_in_changes_between_members_as_percent_of_their_mean_size": 9.7}, "HSE06 against r²SCAN+rVV10": {"on_each_member's_sign": {"agree": 4, "disagree": 0}, "on_each_pair's_order": {"agree": 6, "disagree": 0}, "mean_difference": 0.882, "mean_absolute_difference_as_percent_of_the_mean_size": 33.7, "mean_absolute_difference_in_changes_between_members_as_percent_of_their_mean_size": 7.4}}}, {"quantity": "the barrier to uniform reversal by the layered hexagonal structure, in meV per formula unit", "methods_and_checks": ["DFT, from structures that the learned potential PET-MAD proposed. Each semilocal functional has its own relaxations, and any other method is a single point on those of r²SCAN+rVV10. A barrier is its top over the starting state, so it leaves out the larger climb from any lower structure on the way. Barriers have no measured values. The nearest checks against measurements follow, for r²SCAN+rVV10. The steepest slope of a uniform reversal's energy against its polarisation, in stress-free cells, against alloy films' coercive fields: 4.0 times as large on 9 values (mark 50%). This missed our marks. In clamped AlScN it's 6 times. Films switch by nuclei and moving walls. That slope's relative changes, against those of coercive fields: the changes are 39% off; 12 of 14 go the right way. This met our marks."], "members": [{"member": "Be", "r²SCAN+rVV10": 325.9, "r²SCAN": 333.3, "PBEsol": 291.0, "LDA": 295.3, "HSE06": 323.5}, {"member": "Mg", "r²SCAN+rVV10": 251.2, "r²SCAN": 261.7, "PBEsol": 218.5, "LDA": 216.8, "HSE06": 252.8}, {"member": "Ca", "r²SCAN+rVV10": 299.3, "r²SCAN": 310.6, "PBEsol": 250.4, "LDA": 247.3, "HSE06": 302.7}, {"member": "Sr", "note": "No value, as the wurtzite phase had 1 of its 24 columns turn over."}, {"member": "Zn", "r²SCAN+rVV10": 334.7, "r²SCAN": 344.7, "PBEsol": 299.0, "LDA": 303.6, "HSE06": 333.6}], "agreement": {"margin": 2.0, "all methods": {"on_each_member's_sign": {"agree": 4, "disagree": 0}, "on_each_pair's_order": {"agree": 6, "disagree": 0}}, "r²SCAN against r²SCAN+rVV10": {"on_each_member's_sign": {"agree": 4, "disagree": 0}, "on_each_pair's_order": {"agree": 6, "disagree": 0}, "mean_difference": 9.8, "mean_absolute_difference_as_percent_of_the_mean_size": 3.2, "mean_absolute_difference_in_changes_between_members_as_percent_of_their_mean_size": 4.4}, "PBEsol against r²SCAN+rVV10": {"on_each_member's_sign": {"agree": 4, "disagree": 0}, "on_each_pair's_order": {"agree": 6, "disagree": 0}, "mean_difference": -38.0, "mean_absolute_difference_as_percent_of_the_mean_size": 12.6, "mean_absolute_difference_in_changes_between_members_as_percent_of_their_mean_size": 17.8}, "LDA against r²SCAN+rVV10": {"on_each_member's_sign": {"agree": 4, "disagree": 0}, "on_each_pair's_order": {"agree": 6, "disagree": 0}, "mean_difference": -37.0, "mean_absolute_difference_as_percent_of_the_mean_size": 12.2, "mean_absolute_difference_in_changes_between_members_as_percent_of_their_mean_size": 24.4}, "HSE06 against r²SCAN+rVV10": {"on_each_member's_sign": {"agree": 4, "disagree": 0}, "on_each_pair's_order": {"agree": 6, "disagree": 0}, "mean_difference": 0.375, "mean_absolute_difference_as_percent_of_the_mean_size": 0.7, "mean_absolute_difference_in_changes_between_members_as_percent_of_their_mean_size": 7.3}}}, {"quantity": "the barrier on the lowest free path found, in meV per formula unit", "methods_and_checks": ["DFT, from structures that the learned potential PET-MAD proposed. Each semilocal functional has its own relaxations, and any other method is a single point on those of r²SCAN+rVV10. A barrier is its top over the starting state, so it leaves out the larger climb from any lower structure on the way. On a free path the rows of atoms needn't reverse in step, so its barrier depends on the cell's size. The main method is r²SCAN+rVV10. The other methods have only the saddle that is highest in the main one. Barriers have no measured values. The nearest checks against measurements follow, for r²SCAN+rVV10. The steepest slope of a uniform reversal's energy against its polarisation, in stress-free cells, against alloy films' coercive fields: 4.0 times as large on 9 values (mark 50%). This missed our marks. In clamped AlScN it's 6 times. Films switch by nuclei and moving walls. That slope's relative changes, against those of coercive fields: the changes are 39% off; 12 of 14 go the right way. This met our marks."]}, {"quantity": "the polarisation that reverses by the layered hexagonal structure, in μC/cm²", "methods_and_checks": ["DFT, from structures that the learned potential PET-MAD proposed. Each semilocal functional has its own relaxations, and any other method is a single point on those of r²SCAN+rVV10. The nearest checks against measurements follow, for r²SCAN+rVV10. The polarisation, against the remanent one of AlScN, AlBN, AlYN, AlGdN, GaScN and ZnMgO films: 7% off on 15 values (mark 10%); the changes are 37% off; 6 of 6 go the right way. This met our marks."], "members": [{"member": "Be", "r²SCAN+rVV10": 140.5, "r²SCAN": 140.1, "PBEsol": 139.6, "LDA": 142.0}, {"member": "Mg", "r²SCAN+rVV10": 132.8, "r²SCAN": 132.4, "PBEsol": 131.7, "LDA": 134.0}, {"member": "Ca", "r²SCAN+rVV10": 126.0, "r²SCAN": 125.6, "PBEsol": 125.2, "LDA": 127.2}, {"member": "Sr", "note": "No value, as the wurtzite phase had 1 of its 24 columns turn over."}, {"member": "Zn", "r²SCAN+rVV10": 136.1, "r²SCAN": 135.6, "PBEsol": 135.3, "LDA": 137.8}], "agreement": {"margin": 0.3, "all methods": {"on_each_member's_sign": {"agree": 4, "disagree": 0}, "on_each_pair's_order": {"agree": 6, "disagree": 0}}, "r²SCAN against r²SCAN+rVV10": {"on_each_member's_sign": {"agree": 4, "disagree": 0}, "on_each_pair's_order": {"agree": 6, "disagree": 0}, "mean_difference": -0.425, "mean_absolute_difference_as_percent_of_the_mean_size": 0.3, "mean_absolute_difference_in_changes_between_members_as_percent_of_their_mean_size": 0.6}, "PBEsol against r²SCAN+rVV10": {"on_each_member's_sign": {"agree": 4, "disagree": 0}, "on_each_pair's_order": {"agree": 6, "disagree": 0}, "mean_difference": -0.9, "mean_absolute_difference_as_percent_of_the_mean_size": 0.7, "mean_absolute_difference_in_changes_between_members_as_percent_of_their_mean_size": 2.1}, "LDA against r²SCAN+rVV10": {"on_each_member's_sign": {"agree": 4, "disagree": 0}, "on_each_pair's_order": {"agree": 6, "disagree": 0}, "mean_difference": 1.4, "mean_absolute_difference_as_percent_of_the_mean_size": 1.0, "mean_absolute_difference_in_changes_between_members_as_percent_of_their_mean_size": 3.8}}}]}